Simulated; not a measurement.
{"formula": "Li4GeTcO6", "space_group": "C2", "property": "magnetic ground state among collinear orders", "method": {"name": "r²SCAN", "program": "dft", "known_error": "On insulators without a U in our tests, it told rightly whether a magnet has a net moment or is an antiferromagnet in 124 of 135, missed measured ordered moments by 0.4 μB on average, and gave an order to 9 of 22 that really have none. Its competing phases and elements may have used any of our builds. Put on one zero, their energies agreed within 0.13 meV per atom in nine of ten, but about one magnetic run in fifty ended in another state."}, "notes": ["The moments are spins alone, and a site's is that within a sphere whose radius is about 0.4 of its atom's shortest bond. That holds only a third to three quarters of a 4d or 5d ion's spin.", "A label such as O1 counts that element's sites, in the structure's order."], "caution": "Some of these results are doubtful; see the notes after them.", "values": {"magnetic_order": "antiferromagnetic", "kind_of_order_is_decided_in_this_method": true, "net_moment_μB_per_formula_unit": 0.0, "site_moments_μB": {"Tc": [1.7, -1.7], "O1": [0.06, -0.06], "O2": [0.06, -0.06], "O3": [0.06, -0.06]}, "list_of_orders": [{"order": "spins opposed in 3/4 of the Tc–Tc pairs at 5.07 Å and all at 5.85 Å", "energy_meV_per_magnetic_atom": -22}, {"order": "the ground state's order (spins opposed in half of the Tc–Tc pairs at 5.07 Å and all at 5.85 Å)", "energy_meV_per_magnetic_atom": -22}, {"order": "spins opposed in 3/4 of the Tc–Tc pairs at 5.07 Å and none at 5.85 Å", "energy_meV_per_magnetic_atom": -21}, {"order": "spins opposed in half of the Tc–Tc pairs at 5.07 Å and none at 5.85 Å", "energy_meV_per_magnetic_atom": -20}, {"order": "parallel spins", "energy_meV_per_magnetic_atom": 0}]}, "structure": {"cell": {"a": 5.078, "b": 8.79, "c": 5.065, "beta": 109.66}, "sites": [["Li", "2a", 0, 0, 0], ["Li", "2a", 0, 0.3213, 0], ["Li", "2a", 0, 0.671, 0], ["Li", "2b", 0, 0.1621, 0.5], ["Ge", "2b", 0, 0.8297, 0.5], ["Tc", "2b", 0, 0.4955, 0.5], ["O", "4c", 0.2212, 0.6703, 0.7293], ["O", "4c", 0.2354, 0.8357, 0.2754], ["O", "4c", 0.2419, 0.981, 0.7271]], "relaxed_in": "r²SCAN", "starting_structure": "a calculated one from the Open Quantum Materials Database"}, "ground_state": {"method": "r²SCAN", "program": "dft", "energy_above_hull_meV_per_atom": 21}, "notes_on_the_results": {"notes": ["By their coarse meshes of k-points, the list's energies can be several meV off.", "Spins are opposed in half of the Tc–Tc pairs at 5.07 Å and in all at 5.84 Å. The spins form alternating (110) layers, 4.2 Å apart.", "This is the lowest state found from seven collinear starts. The list's distances and energies, per Tc, are from rougher runs with fewer k-points, on the structure relaxed from parallel spins. With the two compared states relaxed and with the full k-points, this state lies 22 meV per Tc below parallel spins. The list leaves out further states, from −2.4 up.", "By our own fit to the orders' energies, the Tc–Tc pairs at 5.07 Å favour opposed spins, yet this order has half of them parallel. So a non-collinear order, which this search leaves out, is likely to be lower.", "Without a U, the gap in r²SCAN of a compound with moments on an open d shell can be several times too narrow."]}}